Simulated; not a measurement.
{"formula": "CrPoBr", "space_group": "P3m1", "property": "relaxed structure and formation energy", "method": {"name": "r²SCAN+rVV10", "program": "our DFT code", "known_error": "On layered crystals in our tests, it missed measured formation enthalpies by 0.08 eV per atom and volumes by 1.9% on average."}, "notes": ["DFT took every step of the relaxation. No distortion of lower symmetry was looked for, except any that an order of spins or orbitals brings, so the crystal may be unstable against one.", "The values with spin–orbit coupling rest on a further run, with no atom moved and the spins started along c. All the others leave it out. In our tests on six compounds, our DFT code and VASP differed by 0.01 eV per atom on average in the coupling's effect on the formation energy.", "The hull is built from a list of measured and predicted phases of these elements, in the same method. Most of those were relaxed by a learned potential and then loosely by DFT, which in a few left the potential's cell as it was.", "In our tests the cohesive energies of 22 transition metals missed by 0.4 eV per atom on average, and a compound carries its elements' errors in proportion.", "Without spin–orbit coupling, which lowers free atoms of Tl, Pb, Bi and Po, the cohesive energy is too high.", "The density takes Po's mass number as 209.", "Nearly all the compounds of Po from which the hull is built are copies of like elements' compounds, so a missing competing phase is likelier than usual.", "Polonium has no stable isotope, so this crystal is radioactive.", "Without spin–orbit coupling, the gap in r²SCAN+rVV10 of a compound of Pb, Bi or Po can be far wider than the real one, as it is in PbTe and Bi₂Te₃.", "With spin–orbit coupling a gap in r²SCAN+rVV10 is usually too narrow, so it needn't be nearer the real one than the gap without.", "r²SCAN+rVV10 can choose the wrong magnetic order, or give one to a crystal that really has none."], "structure": {"cell": {"a": 3.842, "c": 6.533}, "sites": [["Cr", "1a", 0, 0, 0], ["Po", "1b", "1/3", "2/3", 0.2541], ["Br", "1c", "2/3", "1/3", 0.7728]], "relaxed_in": "r²SCAN+rVV10", "before_relaxation": {"source": "a guess, made by putting other elements into another crystal's structure, with its cell estimated from like compounds, by learned potentials and a fit to DFT's volumes", "space_group": "P3m1", "cell": {"a": 3.851, "c": 7.349}, "sites": [["Cr", "1a", 0, 0, 0], ["Po", "1b", "1/3", "2/3", 0.2117], ["Br", "1c", "2/3", "1/3", 0.7904]]}}, "values": {"formation_energy_eV_per_atom": -0.601, "energy_above_hull_meV_per_atom": 0, "cohesive_energy_eV_per_atom": 3.16, "band_gap_eV": 0.2, "gap_is_direct": false, "least_direct_gap_eV": 1.36, "density_g_per_cm3": 6.78, "volume_Å3_per_atom": 27.83, "magnetic_order": "ferromagnetic", "kind_of_order_is_decided_in_this_method": true, "net_moment_μB_per_formula_unit": 3.0, "formation_energy_with_spin_orbit_eV_per_atom": -0.556, "band_gap_with_spin_orbit_eV": 0.0, "dimensions_of_bonding": 2, "is_polar": true, "nearest_neighbours_Å": {"Cr–Br": 2.67, "Cr–Po": 2.77}, "neighbours": {"Cr": "3 Br at 2.67 Å and 3 Po at 2.77 Å", "Po": "3 Cr at 2.77 Å", "Br": "3 Cr at 2.67 Å [BrCr₃ trigonal pyramid]"}, "shortest_distances_of_other_pairs_Å": {"Cr–Cr": 3.84, "Po–Po": 3.84}, "lowest_mixture_of_other_formulas": [{"formula": "Cr2Po3", "space_group": "P-31c", "share_of_atoms": 0.556, "formation_energy_eV_per_atom": -0.189, "structure_is_by_analogy": true}, {"formula": "CrBr3", "space_group": "R-3", "share_of_atoms": 0.444, "formation_energy_eV_per_atom": -1.077, "structure_is_from": "the Materials Project"}], "energy_above_that_mixture_meV_per_atom": -17}, "notes_on_the_results": {"notes": ["Through its 3 Br, Cr shares corners with 6 Cr (Cr–Br–Cr 92°). That count leaves out Po.", "The strongest bonds, judged by their lengths, form layers, and the shortest contact between those is Po–Br at 4.05 Å.", "The formation energy is relative to antiferromagnetic bcc Cr, simple cubic Po and solid Br₂.", "Another structure of this formula, one built by analogy with a form of CrSBr, in space group Pmmn, lies 38 meV per atom above the crystal.", "The band gap runs from the top of the valence bands at Γ in the minority spin to the bottom of the conduction bands at K in the other. The least direct gap within one spin lies at a point near k = (0.04, 0.24, 0.31). Here k is in the reciprocal axes of the conventional cell.", "With spin–orbit coupling it has no gap, as the valence and conduction bands, of both spins together, overlap by at least 0.48 eV."]}, "run_times": {"relaxation_and_ground_state": ["Our DFT code, r²SCAN+rVV10 single point, 8 runs (spin-polarised): from 13 s (3 atoms, 108 k-points) to 55 s (6 atoms, 144 k-points, light settings) on 4 vCPUs (Intel Xeon), summing to 4.2 min.", "Our DFT code, r²SCAN+rVV10 single point, 4 runs (spin-polarised, light settings): from 16 s to 46 s (both of those: 12 atoms, 72 k-points) on 16 vCPUs, summing to 2.1 min.", "Our DFT code, r²SCAN+rVV10 relaxation, 2 runs (3 atoms, spin-polarised): 69 s (288 k-points, 2 steps) and 8.0 min (243 k-points, 24 steps) on 4 vCPUs (Intel Xeon).", "Our DFT code, r²SCAN+rVV10 relaxation, 6 runs (spin-polarised): from 23 s (3 atoms, 576 k-points, 2 steps) to 8.7 min (12 atoms, 60 k-points, 19 steps) on 16 vCPUs, summing to 20 min.", "Our DFT code, r²SCAN+rVV10 single point with band energies, 5 runs (3 atoms, spin-polarised): from 41 s (196 k-points, bands at 17 k-points) to 85 s (576 k-points, bands at 163 k-points) on 4 vCPUs (Intel Xeon), summing to 4.8 min.", "Our DFT code, r²SCAN+rVV10+SOC single point with band energies (3 atoms, 196 k-points, bands at 17 k-points): 84 s on 4 vCPUs (Intel Xeon).", "Together these used 7.2 vCPU-hours."]}}